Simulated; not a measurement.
{"formula": "V6WFe5", "space_group": "Immm", "property": "electric field gradients and quadrupole couplings", "method": {"name": "r²SCAN", "program": "dft", "known_error": "In our tests on 74 crystals, none a known magnet or with a U, 83 quadrupole couplings lay typically 10% from the measured ones, but small ones can be far off, and in four salts with nearly degenerate d orbitals Fe's Mössbauer splittings were mostly 1.6 to 3 times too large."}, "notes": ["The gradients are for atoms at rest. Vzz is the tensor's principal value of largest size. A coupling is the size of eQVzz/h, for the isotope's tabulated quadrupole moment Q (Stone, IAEA, INDC(NDS)-0833, 2021). A site's number counts its element's sites in the structure's order.", "Spin–orbit coupling is left out, which can move the gradients at and beside W. In our tests it moved some heavy elements' by next to nothing, and Bi's in Bi₂Se₃ by over half.", "At W, Fe1, Fe2 and Fe3, a coarser mesh of k-points may change the gradient by up to a quarter, or by 0.04 × 10²¹ V/m² where it is small.", "We haven't compared a gradient at W with measurement, so the known error doesn't cover it.", "The gradients are those of the magnetic state, whose order, uneven filling of the orbitals or slight distortion can give a site a gradient or an asymmetry that the structure's symmetry forbids. Where it makes a site's atoms differ, the largest is given. An NQR line leaves out the hyperfine field of that order, which would split it.", "The remaining notes are on the crystal's structure and ground state.", "r²SCAN puts the magnetic metals Cr, Fe and Co too low in energy beside many of their compounds, so one that has been made can seem unstable, most of all where that element is among its competing phases.", "r²SCAN can give a metal moments that are too large, or that the real one lacks, and can choose the wrong order."], "caution": "Some of these results are doubtful; see the notes after them.", "values": {"sites": {"V1": {"Vzz_1e21_V_per_m2": -1.08, "asymmetry": 0.88, "Vzz_axis": "along a", "isotope": "51V", "quadrupole_coupling_size_MHz": 1.36, "highest_NQR_line_MHz": 0.267}, "V2": {"Vzz_1e21_V_per_m2": -1.21, "asymmetry": 0.22, "Vzz_axis": "along its bonds to Fe and W", "isotope": "51V", "quadrupole_coupling_size_MHz": 1.52, "highest_NQR_line_MHz": 0.325}, "W": {"Vzz_1e21_V_per_m2": 1.96, "asymmetry": 0.67}, "Fe1": {"Vzz_1e21_V_per_m2": -2.59, "asymmetry": 0.12}, "Fe2": {"Vzz_1e21_V_per_m2": 1.35, "asymmetry": 0.18}, "Fe3": {"Vzz_1e21_V_per_m2": -0.2, "asymmetry": 0.9}}}, "structure": {"cell": {"a": 4.194, "b": 5.919, "c": 12.575}, "sites": [["V", "4g", 0, 0.2549, 0], ["V", "8l", 0, 0.2475, 0.3313], ["W", "2b", 0, 0.5, 0.5], ["Fe", "2c", 0.5, 0.5, 0], ["Fe", "4i", 0, 0, 0.1676], ["Fe", "4j", 0.5, 0, 0.3322]], "relaxed_in": "r²SCAN", "starting_structure": "a calculated one from the Alexandria database"}, "ground_state": {"method": "r²SCAN", "program": "dft", "energy_above_hull_meV_per_atom": 63, "magnetic_order": "ferrimagnetic"}, "notes_on_the_results": {"notes": ["By Löwdin's projections, V1's d orbitals hold 3.96 electrons, and dxy + dx²−y² − (dxz + dyz)/2 − dz² is −0.06, with z along the axis of Vzz; V2's d orbitals hold 3.95 electrons, and dxy + dx²−y² − (dxz + dyz)/2 − dz² is −0.07, with z along the axis of Vzz. These counts move charge from anions to cations, so they compare only between sites with like neighbours, and to about 0.03 electron. A positive imbalance makes Vzz more positive, but uneven p orbitals, which aren't counted, often outweigh it.", "Where the asymmetry is near 1, Vzz's sign and axis say little."]}, "run_times": {"this_property": ["r²SCAN single point with electric field gradients, 2 runs (12 atoms, spin-polarised): 42 s (560 k-points) and 67 s (1,125 k-points) on 16 vCPUs (AMD EPYC).", "r²SCAN single point (12 atoms, 560 k-points, spin-polarised): 47 s on 16 vCPUs (AMD EPYC).", "Together these used 42 vCPU-minutes."]}}